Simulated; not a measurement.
{"material": "amorphous SiO₂/largely crystalline HfO₂ with an oxide layer of 75% Al and 25% Te", "family": "dipole layers between amorphous silica and largely crystalline hafnia", "design": {"dopant": "Al", "codopant": "Te", "share": 25}, "added_cations_1e14_per_cm2": {"Al": 5.44, "Te": 1.81}, "method": "Learned potentials made this structure. NEP89 quenched the two films, and PET-MAD relaxed them, and then, with every mass set to 25 u, melted the middle of the stack at 5000 K, held it at 3200 K for 4.5 ps, cooled it to 1400 K in 9 ps and then to 100 K, and relaxed it. r²SCAN at 500 eV (PAW, Γ point, dipole correction) then relaxed it for up to 12 steps, towards 0.12 eV/Å. Atoms tagged 0 stayed where the potentials put them, and those tagged 2 moved as one body. The undoped stacks' and crystalline oxides' values were calculated beforehand in the DFT code, with the same PAW files. A threshold shift is the vacuum step of a blank, which is the same stack with a layer of HfO₂, less this stack's.", "check_against_measurements": "This method missed its check: for six elements, differences between mean shifts were 0.32 V off, where 0.25 was allowed and predicting no change gives 0.44. That supports a large change's direction, and not its size. The other quantities are unchecked. Measured with Al alone, in other stacks: +40 mV for each 10¹⁴/cm² (Suarez-Segovia et al., IEEE Electron Device Letters), and +0.12 V for 0.56 nm of its oxide (Zheng et al., IEEE Transactions on Electron Devices, 2022). No measured shift was compared for Te.", "limits": "There is no silicon channel, gate metal or fixed charge, and the layer was put at the interface by hand. The potentials have no explicit long-range electrostatics. PET-MAD's energies favour large dipoles more than r²SCAN's do, so it probably exaggerates differences between layers. The slab's free faces can set its gap. The melt's height is fixed by an assumed volume for each oxide, which the added thickness mostly repeats.", "note": "This is one small glass. Its step scatters from glass to glass by 0.6 to 1.2 V, depending on the layer, so only the mean of many is a prediction. A state's shares are as the DFT code divides it among the atoms, and another division would give other shares.", "zero_of_the_shifts": "The blank only adds HfO₂ to HfO₂, which should shift nothing, yet its vacuum step lies 0.26 ± 0.05 V from that of the stack with no layer, for an unknown cause. So the zero of these shifts is unsure by about that much, and those from the blank were mostly more negative than the measured ones. This layer's mean shift is negative from the blank and positive from the stack with no layer, so the calculation doesn't show which way it moves a threshold.", "threshold_shift_of_all_cells_V": {"mean": -0.056, "standard_error": 0.079, "cells": 127, "mean_from_the_stack_with_no_layer": 0.21}, "r2SCAN": {"vacuum_step_hafnia_less_silica_eV": -0.185, "slab_gap_eV": 3.115, "highest_filled_state_shares": {"O": 0.96, "Si": 0.0, "Hf": 0.04, "Al": 0.0, "Te": 0.0}, "lowest_empty_state_shares": {"O": 0.46, "Si": 0.0, "Hf": 0.06, "Al": 0.03, "Te": 0.45}, "threshold_shift_V": -1.166, "largest_force_left_eV_per_angstrom": 0.115, "dopants": {"Al": {"effective_coordination_number": 4.04, "oxygen_bond_angstrom": 1.786, "share_of_its_oxygens_on_Si": 0.16, "share_of_its_oxygens_on_Hf": 0.68}, "Te": {"effective_coordination_number": 2.98, "oxygen_bond_angstrom": 1.927, "share_of_its_oxygens_on_Si": 0.0, "share_of_its_oxygens_on_Hf": 0.57}}, "Si_O_Si_bridges": 46, "oxygens_on_one_Si": 4, "O_O_bonds": 0}, "structure_from_the_learned_potentials": {"cell_angstrom": [10.5, 10.5, 29.0], "elements": "O O O O Si O O Si O Si O Si O O O O O Si Si O O Si Si Si O Si O O O Si O O O Si Si O O O Si O Si O O Si O Si O O Si O O O O O Si O O O O O O Si O Si Si O O O Si O O Si O O Hf O O O O O Hf O Hf Hf O O O Hf Hf O Hf Hf O O Hf Hf O O O O O O O O O Hf O O Hf Hf O O O O O O O Hf O O O Hf Hf Hf O Hf Hf O O O Hf O O O Hf O O O Hf O Hf O Hf O O Al O O Al O O O O O Al O O Te O Te Al Al O O Al", "tags": "111010101100111010101010011111110101000001110000000000011001110011110001112212122212112122222111111122121221212212112121112111222212211221112122111111111111111111111", "positions_angstrom": [[2.573, 5.934, 11.545], [7.788, 8.32, 9.784], [9.967, 2.42, 12.096], [5.884, 2.443, 5.601], [0.86, 1.923, 12.868], [0.564, 1.267, 5.516], [7.004, 2.009, 12.113], [8.22, 1.629, 8.401], [8.715, 6.02, 9.498], [3.741, 5.345, 10.569], [4.979, 0.571, 7.366], [3.121, 4.092, 7.784], [7.418, 7.472, 12.27], [0.683, 9.572, 9.906], [1.161, 8.234, 12.06], [8.508, 2.124, 5.362], [9.243, 9.362, 11.713], [9.2, 8.319, 5.978], [1.53, 8.435, 9.085], [8.0, 7.351, 5.372], [5.722, 1.015, 9.887], [5.835, 0.018, 8.62], [7.743, 8.756, 11.362], [1.862, 1.843, 8.878], [3.276, 1.653, 5.732], [4.401, 7.816, 9.148], [8.522, 1.957, 9.934], [3.147, 4.965, 9.129], [10.344, 6.044, 11.715], [1.223, 6.765, 11.293], [10.111, 4.038, 10.062], [1.033, 7.018, 9.708], [7.012, 6.582, 7.649], [9.316, 5.246, 10.75], [3.934, 6.487, 6.271], [3.06, 8.608, 9.597], [9.583, 1.3, 7.598], [5.411, 6.386, 5.576], [4.66, 1.943, 6.551], [0.157, 7.94, 5.329], [6.974, 6.236, 6.048], [0.855, 0.302, 12.449], [3.144, 1.926, 9.854], [9.925, 2.508, 10.488], [1.915, 0.639, 7.787], [9.534, 1.0, 5.994], [1.792, 3.168, 7.916], [2.84, 7.321, 5.412], [8.152, 7.243, 8.61], [7.395, 0.229, 8.213], [2.162, 9.77, 5.526], [4.149, 7.168, 7.712], [7.429, 4.682, 5.73], [3.195, 5.057, 6.496], [1.643, 8.293, 5.909], [4.532, 1.344, 12.059], [4.746, 6.621, 10.24], [9.048, 9.944, 5.727], [7.467, 2.858, 7.643], [8.202, 4.742, 11.866], [4.256, 3.943, 11.234], [6.026, 0.927, 11.483], [4.41, 3.12, 7.64], [1.981, 0.748, 6.141], [3.555, 2.436, 11.35], [0.612, 1.672, 9.853], [5.485, 8.99, 8.962], [2.185, 2.568, 12.186], [7.337, 3.072, 6.035], [9.196, 7.953, 7.581], [1.437, 8.235, 7.506], [0.337, 9.586, 11.504], [0.47, 9.622, 17.52], [0.117, 8.546, 19.97], [2.168, 0.485, 23.243], [0.416, 6.883, 23.667], [1.768, 8.982, 15.008], [2.172, 9.732, 21.659], [8.106, 1.088, 16.453], [5.669, 9.739, 21.655], [9.168, 0.486, 23.241], [5.669, 7.212, 21.856], [9.02, 9.852, 19.663], [5.668, 0.489, 23.24], [4.064, 8.547, 19.976], [7.525, 3.146, 19.981], [5.668, 1.962, 21.85], [7.578, 7.14, 18.131], [7.42, 8.326, 22.139], [7.419, 4.443, 23.612], [5.668, 5.738, 23.244], [0.42, 3.071, 22.141], [3.92, 4.442, 23.616], [3.881, 3.238, 20.018], [3.804, 7.33, 18.419], [9.719, 2.605, 15.765], [5.591, 0.37, 17.877], [7.207, 5.589, 19.342], [1.953, 6.467, 18.96], [7.7, 6.069, 16.509], [0.419, 4.441, 23.612], [9.169, 7.207, 21.846], [8.598, 8.96, 17.764], [7.422, 6.886, 23.666], [7.432, 8.425, 19.998], [7.42, 3.075, 22.138], [2.169, 7.204, 21.853], [0.002, 0.673, 15.792], [3.918, 8.324, 22.143], [9.108, 4.457, 19.374], [7.419, 9.693, 23.614], [0.417, 9.691, 23.61], [9.587, 6.284, 18.525], [2.169, 1.954, 21.851], [4.578, 9.282, 15.327], [7.253, 0.471, 19.769], [3.917, 6.884, 23.671], [5.68, 4.183, 19.495], [9.17, 1.957, 21.852], [5.72, 8.011, 18.027], [9.449, 0.931, 18.597], [2.345, 4.432, 19.358], [3.918, 3.075, 22.141], [2.156, 4.947, 15.653], [2.312, 4.106, 17.41], [4.765, 0.566, 16.082], [2.168, 5.735, 23.244], [5.668, 4.49, 21.657], [3.918, 1.634, 23.667], [3.92, 9.692, 23.616], [7.443, 1.828, 18.213], [7.418, 1.636, 23.665], [9.166, 9.735, 21.656], [5.942, 3.157, 17.804], [5.782, 9.582, 19.475], [9.17, 4.484, 21.655], [0.419, 1.632, 23.67], [0.464, 3.751, 19.843], [0.573, 7.734, 18.236], [5.566, 2.192, 15.051], [9.168, 5.737, 23.238], [2.676, 8.633, 17.386], [0.42, 8.32, 22.138], [2.171, 4.483, 21.66], [8.868, 3.383, 17.67], [7.712, 6.023, 13.132], [9.045, 6.269, 14.224], [10.437, 7.194, 16.218], [3.249, 8.236, 15.719], [6.503, 4.672, 13.64], [3.762, 4.146, 14.728], [1.461, 6.382, 14.17], [0.054, 4.525, 15.916], [8.453, 3.118, 14.445], [9.418, 10.462, 17.029], [0.785, 2.521, 14.333], [3.356, 6.528, 16.188], [5.544, 4.037, 15.368], [6.636, 9.918, 11.69], [0.251, 7.775, 14.371], [7.655, 3.324, 12.942], [9.3, 5.764, 15.911], [4.311, 5.495, 18.936], [2.902, 0.852, 16.348], [1.512, 10.325, 16.289]]}, "structure_after_r2SCAN": {"cell_angstrom": [10.5, 10.5, 29.0], "elements": "O O O O Si O O Si O Si O Si O O O O O Si Si O O Si Si Si O Si O O O Si O O O Si Si O O O Si O Si O O Si O Si O O Si O O O O O Si O O O O O O Si O Si Si O O O Si O O Si O O Hf O O O O O Hf O Hf Hf O O O Hf Hf O Hf Hf O O Hf Hf O O O O O O O O O Hf O O Hf Hf O O O O O O O Hf O O O Hf Hf Hf O Hf Hf O O O Hf O O O Hf O O O Hf O Hf O Hf O O Al O O Al O O O O O Al O O Te O Te Al Al O O Al", "tags": "111010101100111010101010011111110101000001110000000000011001110011110001112212122212112122222111111122121221212212112121112111222212211221112122111111111111111111111", "positions_angstrom": [[2.539, 5.9, 11.537], [7.774, 8.304, 9.79], [9.977, 2.37, 12.108], [5.884, 2.443, 5.601], [0.847, 1.85, 12.898], [0.564, 1.267, 5.516], [6.971, 1.983, 12.103], [8.22, 1.629, 8.401], [8.689, 6.0, 9.498], [3.724, 5.33, 10.576], [4.979, 0.571, 7.366], [3.121, 4.092, 7.784], [7.375, 7.418, 12.278], [0.647, 9.53, 9.921], [1.139, 8.177, 12.063], [8.508, 2.124, 5.362], [9.218, 9.303, 11.741], [9.2, 8.319, 5.978], [1.509, 8.412, 9.095], [8.0, 7.351, 5.372], [5.714, 1.004, 9.887], [5.835, 0.018, 8.62], [7.719, 8.711, 11.382], [1.862, 1.843, 8.878], [3.276, 1.653, 5.732], [4.386, 7.812, 9.156], [8.521, 1.934, 9.936], [3.146, 4.955, 9.128], [10.301, 6.016, 11.707], [1.186, 6.726, 11.286], [10.077, 4.011, 10.082], [1.02, 6.983, 9.693], [7.012, 6.582, 7.649], [9.264, 5.214, 10.761], [3.934, 6.487, 6.271], [3.04, 8.594, 9.6], [9.583, 1.3, 7.598], [5.411, 6.386, 5.576], [4.66, 1.943, 6.551], [0.157, 7.94, 5.329], [6.974, 6.236, 6.048], [0.841, 0.241, 12.459], [3.136, 1.93, 9.859], [9.924, 2.477, 10.506], [1.915, 0.639, 7.787], [9.534, 1.0, 5.994], [1.792, 3.168, 7.916], [2.84, 7.321, 5.412], [8.152, 7.243, 8.61], [7.395, 0.229, 8.213], [2.162, 9.77, 5.526], [4.149, 7.168, 7.712], [7.429, 4.682, 5.73], [3.195, 5.057, 6.496], [1.643, 8.293, 5.909], [4.504, 1.304, 12.047], [4.726, 6.612, 10.246], [9.048, 9.944, 5.727], [7.467, 2.858, 7.643], [8.152, 4.697, 11.874], [4.23, 3.926, 11.248], [6.003, 0.895, 11.484], [4.41, 3.12, 7.64], [1.981, 0.748, 6.141], [3.531, 2.418, 11.368], [0.607, 1.662, 9.84], [5.467, 8.99, 8.958], [2.163, 2.526, 12.213], [7.337, 3.072, 6.035], [9.196, 7.953, 7.581], [1.437, 8.235, 7.506], [0.313, 9.523, 11.53], [0.389, 9.35, 17.537], [0.003, 8.299, 20.012], [2.051, 0.229, 23.294], [0.298, 6.628, 23.718], [1.712, 8.744, 15.062], [2.054, 9.476, 21.71], [8.052, 0.862, 16.48], [5.552, 9.483, 21.706], [9.05, 0.23, 23.292], [5.551, 6.956, 21.907], [8.902, 9.604, 19.719], [5.551, 0.233, 23.29], [3.959, 8.285, 20.034], [7.414, 2.89, 20.014], [5.551, 1.706, 21.9], [7.47, 6.9, 18.18], [7.302, 8.07, 22.19], [7.302, 4.187, 23.663], [5.551, 5.482, 23.295], [0.303, 2.815, 22.192], [3.802, 4.187, 23.666], [3.763, 2.992, 20.058], [3.693, 7.078, 18.488], [9.625, 2.391, 15.807], [5.507, 0.106, 17.899], [7.093, 5.336, 19.368], [1.847, 6.226, 19.036], [7.598, 5.85, 16.542], [0.301, 4.185, 23.663], [9.052, 6.951, 21.897], [8.506, 8.727, 17.803], [7.304, 6.63, 23.717], [7.319, 8.181, 20.041], [7.302, 2.82, 22.189], [2.051, 6.948, 21.904], [-0.024, 0.491, 15.873], [3.8, 8.068, 22.194], [8.994, 4.209, 19.423], [7.302, 9.438, 23.665], [0.3, 9.435, 23.66], [9.48, 6.044, 18.576], [2.051, 1.698, 21.902], [4.54, 9.026, 15.381], [7.146, 0.224, 19.808], [3.799, 6.628, 23.722], [5.56, 3.927, 19.539], [9.052, 1.701, 21.902], [5.61, 7.756, 18.088], [9.352, 0.674, 18.644], [2.23, 4.183, 19.404], [3.801, 2.819, 22.192], [2.047, 4.694, 15.687], [2.18, 3.874, 17.442], [4.711, 0.32, 16.108], [2.051, 5.479, 23.295], [5.551, 4.234, 21.708], [3.8, 1.378, 23.718], [3.802, 9.437, 23.667], [7.354, 1.577, 18.253], [7.3, 1.38, 23.715], [9.049, 9.479, 21.707], [5.845, 2.904, 17.83], [5.665, 9.336, 19.524], [9.052, 4.228, 21.706], [0.301, 1.377, 23.721], [0.35, 3.505, 19.884], [0.459, 7.48, 18.3], [5.503, 1.978, 15.059], [9.051, 5.481, 23.289], [2.627, 8.411, 17.433], [0.302, 8.065, 22.189], [2.053, 4.227, 21.71], [8.778, 3.142, 17.714], [7.619, 5.954, 13.151], [8.953, 6.133, 14.248], [10.355, 6.965, 16.245], [3.196, 7.993, 15.778], [6.453, 4.577, 13.68], [3.695, 3.907, 14.785], [1.361, 6.158, 14.186], [-0.073, 4.324, 15.952], [8.374, 2.954, 14.476], [9.362, 10.234, 17.076], [0.754, 2.384, 14.385], [3.232, 6.275, 16.22], [5.466, 3.804, 15.415], [6.612, 9.882, 11.687], [0.196, 7.565, 14.432], [7.607, 3.276, 12.977], [9.185, 5.566, 15.918], [4.204, 5.225, 18.936], [2.859, 0.608, 16.392], [1.464, 10.081, 16.358]]}, "run_times": ["melt and quench of 2 cells with the learned potential PET-MAD, 64 runs (165 atoms): 1,908 to 4,987 s each on 4 vCPUs (AMD EPYC, Intel Xeon).", "r²SCAN relaxation, 128 runs (165 atoms): 108 to 736 s each on 16 vCPUs (AMD EPYC, Intel Xeon).", "HSE06 single point, 4 runs (165 atoms): 373 to 729 s each on 16 vCPUs (AMD EPYC, Intel Xeon)."]}